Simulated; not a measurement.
{"formula": "RaAg2O4", "space_group": "I4_1/a", "property": "refractive index and optical absorption", "method": {"name": "r²SCAN by independent particles, moved to HSE06's gap, without excitons, local fields, phonons or spin–orbit coupling", "program": "dft", "known_error": "In our tests on 54 crystals with direct gaps over 1.2 eV, it missed the refractive index measured below the gap by 3% on average, while Abbe numbers were about a quarter too high, and absorption near the edge was often only half the measured."}, "notes": ["The onsets share the error of HSE06's gap. In our one test on a compound with trivalent Cu, Ag or Au, the mixed-valent AgO, HSE06's gap was a few tenths of an eV narrower than the measured one, though it often overstates other metals' gaps between d levels.", "Coordinates of k are in the reciprocal axes of the conventional cell.", "The remaining notes are on the crystal's structure and ground state.", "Nearly all the compounds of Ra from which the hull is built are copies of like elements' compounds, so a missing competing phase is likelier than usual.", "In our tests on oxides and fluorides of Cu or Ag that is beyond divalent, the gap in r²SCAN was typically 45 to 65% narrower than HSE06's, which may itself be too wide."], "caution": "Some of these results are doubtful; see the notes after them.", "values": {"refractive_index_at_long_wavelengths": 2.49, "electronic_permittivity": 6.22, "refractive_index_at_589_nm": 2.78, "refractive_index_at_589_nm_by_polarisation": {"across c": 2.6, "along c": 3.12}, "birefringence_at_long_wavelengths": 0.399, "birefringence_at_589_nm": 0.528, "abbe_number": null, "onset_of_direct_absorption_at_1_per_μm_eV": 2.45, "onset_above_band_gap_eV": 0.05, "onset_of_direct_absorption_at_10_per_μm_eV": 2.79, "direct_absorption_at_589_nm_per_μm": 0, "efficiency_of_an_ideal_solar_cell_0.5_μm_thick_by_direct_absorption_percent": 13.0}, "structure": {"origin_choice": 2, "cell": {"a": 6.552, "c": 10.309}, "sites": [["Ag", "8c", 0, 0, 0], ["Ra", "4b", 0, 0.25, 0.625], ["O", "16f", 0.1424, 0.0087, 0.8281]], "relaxed_in": "r²SCAN", "starting_structure": "a guess, made by putting other elements into another crystal's structure, with its cell estimated from like compounds, by learned potentials and a fit to DFT's volumes"}, "ground_state": {"method": "r²SCAN", "program": "dft", "energy_above_hull_meV_per_atom": 0, "magnetic_order": "none"}, "notes_on_the_results": {"notes": ["Every transition is moved up by 1.14 eV, which makes the least direct gap 2.45 eV, as in HSE06. The band gap in HSE06 is 2.41 eV, and without phonons nothing is absorbed between the two.", "The transition across r²SCAN's least direct gap, at a point near k = (0.46, 0.31, 0.01), is forbidden or nearly so: its Kane energy 2|p|²/m is under 0.01 eV. The first transition at that point whose mean Kane energy is 1 eV or more lies 2.05 eV higher.", "The polarisations' onsets lie close together: their spread, from where one reaches 1 per μm to where all do, is 0.03 eV.", "Up to 9 eV, the mean ε₂, smoothed by 0.1 eV, has peaks of 13 at 4.3 eV and 3.2 at 8.3 eV.", "The mean index rises by 0.4201 from 656 to 486 nm, for an Abbe number of 4.2, which doesn't count, since the crystal absorbs at or near those wavelengths.", "Sunlight (AM1.5G) offers 7.4 mA/cm² above the band gap of 2.41 eV, of which a film 500 nm thick on a mirror, with no reflection at its front, absorbs 6.7. With only the radiative loss of a perfect absorber with that gap, a film's efficiency would be 13.0%.", "Spin–orbit coupling, which is left out, narrows the least direct gap by 0.11 eV, and may move the onsets by as much.", "In hindsight, the test on AgO probably shows no error of HSE06's."]}, "run_times": {"this_property": ["HSE06 single point with band energies (14 atoms, 4×4×4 k-mesh, bands at 5 k-points): 34 s on 32 vCPUs (Intel Xeon).", "r²SCAN single point with independent-particle optics, 2 runs (14 atoms, 75 k-points): 29 s (1 k-point for the optics, 29 empty bands) and 5.7 min (56 empty bands, k·p interpolation between the k-points) on 4 vCPUs (Intel Xeon).", "Together these used 43 vCPU-minutes."]}}